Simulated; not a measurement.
{"title": "The resistivity that dilute Ti adds to CuAl2", "method": "Plane-wave PAW DFT in our DFT code, at 570 eV with a Fermi–Dirac smearing of 0.1 eV. In a small cell of 96 sites, r²SCAN relaxed each defect from one or more shaken starts with no symmetry, and the lowest end was searched for lower electronic and magnetic states in each functional but LAK, which is run without spin, and only where r²SCAN finds no moment. A moment that gains under 0.01 eV is dropped. That form, and up to two within 0.2 eV of it, were then relaxed with their symmetry held in a large cell of 192 sites at the crystal's own lattice, which chose between them. The resistivity is that of a lone defect in the infinite metal, to all orders in the large cell's self-consistent potential (on 3×3×3 k-points), and is averaged over its equivalent sites and orientations. One at.% is one defect for each 100 of the crystal's atoms. PBEsol, RPBE and LAK take the same structure, scaled to their own volume of the crystal. It's the cold, dilute limit, with no phonons, clusters or Kondo effect, and with no spin–orbit coupling unless that is named.", "our tests": "In our r²SCAN tests on about ten symmetric defects in six good metals, a denser mesh or a smearing of 0.04 eV changed the resistivity by at most 2%, and a cell of half the size by at most 4% (or 5% for one very weak scatterer). On 28 impurities' places, about twice as many fresh starts of the same kinds found nothing lower by more than about 0.01 eV, but other kinds of start often did. The functionals' spread is no bound on the error. Where H, B, C, N, O, F, P, S, Cl or Ar stands for a host atom, it was also searched from farther off that site. That found a lower form or pair at about one site in five, as their records say. Other guests had that search only in a few roomy hosts. About 600 of the searched sites also had a wider search in VASP, which led to a still lower form or pair at about 4% of them, so some of the rest probably have one too.", "lab check": "This method passed its lab check on elemental metals. The main method differed from the measured residual resistivities of 67 solutes and vacancies, in 12 elemental metals, by 30% on average, where our limit for passing is 35%. The 6 vacancies were off by a factor of 1.6 on average (5 too high), and the 12 solutes in cobalt by a factor of 1.6 on average (11 too low). The worst was a magnetic solute, too low by a factor of 4.9 in r²SCAN, but within a quarter in three other functionals. The main method differed from 6 less certain values, among them Ru's only two, by a factor of 2.3 on average. We found no measurement for Rh, Ir or a compound.", "host": {"formula": "CuAl2", "structure": "θ phase", "space group": "I4/mcm (140)", "a, b and c in r²SCAN, Å": [6.001, 6.001, 4.8]}, "defects": [{"defect": "Ti on the Cu site", "the added resistivity in the dilute limit, in µΩ·cm per at.%, as a mean over directions": {"r²SCAN": 14.8, "PBEsol": 14.3, "RPBE": 13.4, "LAK": 14.5}, "the methods' range, as % of their mean": 10, "that resistivity along each axis, in r²SCAN": {"a": 15.3, "c": 14.0}, "that resistivity from the small cell, in r²SCAN": {"relaxed": 14.7, "with the host's atoms left on their sites": 15.5}, "the relaxed defect, in r²SCAN": {"nearest atoms' distances from it, Å (and those of their sites in the perfect crystal)": ["2 Cu at 2.43 (2.40)", "8 Al at 2.66 (2.56)"], "largest move of a host atom, Å": 0.1, "swelling of the crystal at a fixed number of sites, Å³, from the stress": 12.1, "Bader charge, e": 0.63, "host atoms' median Bader charges, e": {"Cu": -2.13, "Al": 1.06}}, "search": {"starts": 1}, "doubts": ["Some of these results are doubtful; see the notes after them."], "notes_on_the_results": {"doubts": ["In r²SCAN it lies 0.8 eV above two separate defects, Ti on the Al site and Al on the Cu site, so it's probably only metastable against parting into those."]}}, {"defect": "Ti on the Al site", "the added resistivity in the dilute limit, in µΩ·cm per at.%, as a mean over directions": {"r²SCAN": 11.2, "PBEsol": 10.7, "RPBE": 10.1, "LAK": 11.2}, "the methods' range, as % of their mean": 10, "that resistivity along each axis, in r²SCAN": {"a": 11.9, "c": 9.71}, "that resistivity from the small cell, in r²SCAN": {"relaxed": 11.1, "with the host's atoms left on their sites": 10.2}, "the relaxed defect, in r²SCAN": {"nearest atoms' distances from it, Å (and those of their sites in the perfect crystal)": ["4 Cu at 2.66 (2.61)", "1 Al at 2.70 (2.55)", "2 Al at 2.88 (2.94)", "4 Al at 2.97 (3.00)", "2 Al at 3.11 (3.13)", "2 Al at 3.26 (3.33)"], "largest move of a host atom, Å": 0.15, "distance from the site's middle, Å": 0.15, "swelling of the crystal at a fixed number of sites, Å³, from the stress": 0.5, "Bader charge, e": 1.14, "host atoms' median Bader charges, e": {"Cu": -2.12, "Al": 1.06}}, "search": {"starts": 1}}], "where it sits": {"about": "Each place's energy over the lowest one's, in eV, with any host atom that it replaces returned to the crystal. Vibrations are left out, and this doesn't say how much dissolves. The energies depend on the host's chemical potentials, and are given at the two outer bounds, where one of its own point defects costs nothing. A compound that forms a second phase first can stop an eV or more short of either. A functional is left out if those defects lack it, or if in it they would form by themselves. A place that is lowest at both bounds is lowest at any composition, and otherwise these don't settle it.", "at the bound that is rich in Cu": {"on the Cu site": {"r²SCAN": 2.15, "PBEsol": 1.88, "RPBE": 1.71}, "on the Al site": {"r²SCAN": 0.0, "PBEsol": 0.0, "RPBE": 0.0}}, "at the bound that is rich in Al": {"on the Cu site": {"r²SCAN": 0.81, "PBEsol": 0.55, "RPBE": 0.58}, "on the Al site": {"r²SCAN": 0.0, "PBEsol": 0.0, "RPBE": 0.0}}, "halfway between those": {"on the Cu site": {"r²SCAN": 1.48, "PBEsol": 1.21, "RPBE": 1.15}, "on the Al site": {"r²SCAN": 0.0, "PBEsol": 0.0, "RPBE": 0.0}}}, "series": ["The resistivity of Ti in place of an atom in conductors for wiring", "The resistivity of foreign atoms on the Cu site of CuAl2", "The resistivity of foreign atoms on the Al site of CuAl2"], "structures, in r²SCAN": {"crystal": {"primitive vectors, Å": [[0.0, 0.0, -4.8004], [3.0007, -3.0007, -2.4002], [-3.0007, -3.0007, 2.4002]], "atoms, Å": ["Cu 0 0 -1.2001", "Cu 0 0 -3.6003", "Al 0.9557 -2.045 -2.4002", "Al -0.9557 -3.9564 -2.4002", "Al -0.9557 -2.045 0", "Al 0.9557 -3.9564 -4.8004"], "supercell, in primitive vectors": [[4, -2, 2], [2, -2, -2], [0, 2, -2]]}, "Ti on the Cu site": {"place in the crystal, Å": [0.0, 0.0, -1.2], "nearest atoms, from there": ["Ti 0 0 0", "Cu 0 0 -2.429", "Cu 0 0 2.429", "Al 1.009 -2.126 -1.232", "Al -1.009 -2.126 1.232", "Al 1.009 2.126 1.232", "Al 2.126 -1.009 1.232", "Al 2.126 1.009 -1.232", "Al -1.009 2.126 -1.232", "Al -2.126 1.009 1.232", "Al -2.126 -1.009 -1.232", "Al -0.962 -2.05 -3.623", "Al -2.05 0.962 -3.623", "Al -0.962 2.05 3.623", "Al -2.05 -0.962 3.623", "Al 2.05 0.962 3.623", "Al 0.962 -2.05 3.623", "Al 2.05 -0.962 -3.623", "Al 0.962 2.05 -3.623", "Al -0.982 -3.99 -1.22", "Al -3.99 0.982 -1.22", "Al 3.99 0.982 1.22", "Al 3.99 -0.982 -1.22", "Al 0.982 -3.99 1.22", "Al 0.982 3.99 -1.22", "Al -0.982 3.99 1.22", "Al -3.99 -0.982 1.22"]}, "Ti on the Al site": {"place in the crystal, Å": [0.956, -2.045, -2.4], "nearest atoms, from there": ["Ti -0.108 -0.108 0", "Cu -0.996 2.088 1.214", "Cu -0.996 2.088 -1.214", "Cu 2.088 -0.996 -1.214", "Cu 2.088 -0.996 1.214", "Al 1.049 1.049 2.368", "Al 1.049 1.049 -2.368", "Al -2.02 -2.02 0", "Al -1.885 0.012 2.378", "Al 0.012 -1.885 -2.378", "Al -1.885 0.012 -2.378", "Al 0.012 -1.885 2.378", "Al 2.945 1.037 0", "Al 1.037 2.945 0", "Al 1.068 -2.983 0", "Al -2.983 1.068 0", "Cu -0.959 2.065 -3.619", "Cu 2.065 -0.959 -3.619", "Cu -0.959 2.065 3.619", "Cu 2.065 -0.959 3.619", "Cu -0.969 -3.992 1.204", "Cu -0.969 -3.992 -1.204", "Cu -3.992 -0.969 1.204", "Cu -3.992 -0.969 -1.204", "Al 4.117 -1.93 0", "Al -1.93 4.117 0"]}}, "run_times": ["r²SCAN relaxation of the perfect crystal in our DFT code (6 atoms): 16 s on 8 vCPUs (AMD EPYC).", "r²SCAN relaxations from several starts, without symmetry, in our DFT code, 2 runs (96 atoms): 819 to 1,105 s each on 16 vCPUs (AMD EPYC).", "r²SCAN search for lower electronic states in our DFT code, 2 runs (96 atoms): 517 to 641 s each on 16 vCPUs (AMD EPYC).", "PBEsol stresses of the perfect crystal, for its volume, in our DFT code (6 atoms): 25 s on 8 vCPUs (AMD EPYC).", "PBEsol search for lower electronic states in our DFT code, 2 runs (96 atoms): 218 to 219 s each on 16 vCPUs (AMD EPYC).", "RPBE stresses of the perfect crystal, for its volume, in our DFT code (6 atoms): 25 s on 8 vCPUs (AMD EPYC).", "RPBE search for lower electronic states in our DFT code, 2 runs (96 atoms): 265 to 269 s each on 16 vCPUs (AMD EPYC).", "r²SCAN relaxation in our DFT code, 2 runs (192 atoms): 191 to 256 s each on 16 vCPUs (AMD EPYC).", "r²SCAN residual resistivity in our DFT code, 6 runs (96 to 192 atoms): 120 to 324 s each on 16 vCPUs (AMD EPYC).", "PBEsol residual resistivity in our DFT code, 2 runs (192 atoms): 167 to 235 s each on 16 vCPUs (AMD EPYC).", "RPBE residual resistivity in our DFT code, 2 runs (192 atoms): 181 to 211 s each on 16 vCPUs (AMD EPYC).", "LAK stresses of the perfect crystal, for its volume, in our DFT code (6 atoms): 29 s on 8 vCPUs (AMD EPYC).", "LAK residual resistivity in our DFT code, 2 runs (192 atoms): 239 to 304 s each on 16 vCPUs (AMD EPYC).", "r²SCAN single point on the perfect supercell in our DFT code, 2 runs (96 to 192 atoms): 13 to 20 s each on 16 vCPUs (AMD EPYC).", "PBEsol single point on the perfect supercell in our DFT code (192 atoms): 22 s on 16 vCPUs (AMD EPYC).", "RPBE single point on the perfect supercell in our DFT code (192 atoms): 16 s on 16 vCPUs (AMD EPYC).", "r²SCAN stresses of the perfect crystal, for its volume, in our DFT code (6 atoms): 40 s on 8 vCPUs (AMD EPYC)."]}